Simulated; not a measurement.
{"formula": "Co3Pt", "space_group": "Pmmm", "property": "electric field gradients and quadrupole couplings", "method": {"name": "r²SCAN", "program": "dft", "known_error": "These runs use the DFT code's usual PAW data, as the ground state did."}, "notes": ["The gradients are for atoms at rest. Vzz is the tensor's principal value of largest size. A coupling is the size of eQVzz/h, for the isotope's tabulated quadrupole moment Q (Stone, IAEA, INDC(NDS)-0833, 2021). A site's number counts its element's sites in the structure's order.", "Spin–orbit coupling is left out, which can move the gradients at and beside Pt. In our tests it moved some heavy elements' by next to nothing, and Bi's in Bi₂Se₃ by over half.", "We haven't compared a gradient at Pt with measurement, so the known error doesn't cover it.", "The gradients are those of the magnetic state, whose order, uneven filling of the orbitals or slight distortion can give a site a gradient or an asymmetry that the structure's symmetry forbids. Where it makes a site's atoms differ, the largest is given. An NQR line leaves out the hyperfine field of that order, which would split it.", "The remaining notes are on the crystal's structure and ground state.", "r²SCAN puts the magnetic metals Cr, Fe and Co too low in energy beside many of their compounds, so one that has been made can seem unstable, most of all where that element is among its competing phases.", "r²SCAN can give a metal moments that are too large, or that the real one lacks, and can choose the wrong order."], "caution": "Some of these results are doubtful; see the notes after them.", "structure": {"cell": {"a": 2.654, "b": 3.449, "c": 5.297}, "sites": [["Co", "1a", 0, 0, 0], ["Co", "2t", 0.5, 0.5, 0.2228], ["Pt", "1c", 0, 0, 0.5]], "relaxed_in": "r²SCAN", "starting_structure": "a calculated one from the Alexandria database"}, "values": {"sites": {"Co1": {"Vzz_1e21_V_per_m2": 2.08, "asymmetry": 0.37, "isotope": "59Co", "quadrupole_coupling_size_MHz": 21.1, "highest_NQR_line_MHz": 4.45}, "Co2": {"Vzz_1e21_V_per_m2": 0.9, "asymmetry": 0.38, "isotope": "59Co", "quadrupole_coupling_size_MHz": 9.14, "highest_NQR_line_MHz": 1.93}, "Pt": {"Vzz_1e21_V_per_m2": 12.9, "asymmetry": 0.78, "Vzz_axis": "along b"}}}, "ground_state": {"method": "r²SCAN", "program": "dft", "energy_above_hull_meV_per_atom": 62, "magnetic_order": "ferromagnetic"}, "notes_on_the_results": {"notes": ["By Löwdin's projections in the DFT code, Pt's d orbitals hold 9.07 electrons, and dxy + dx²−y² − (dxz + dyz)/2 − dz² is −0.04, with z along the axis of Vzz. These counts move charge from anions to cations, so they compare only between sites with like neighbours, and to about 0.03 electron. A positive imbalance makes Vzz more positive, but uneven p orbitals, which aren't counted, often outweigh it.", "The gradient at Pt is what is left of large parts that cancel.", "At Co1 and Co2, a coarser mesh of k-points may change the gradient by up to a quarter, or by 0.04 × 10²¹ V/m² where it is small.", "The remaining notes are on the crystal's structure and ground state.", "The crystal lies 62 meV per atom above another structure of this formula, one from the Materials Project in space group P6_3/mmc."]}, "run_times": {"this_property": ["r²SCAN single point with electric field gradients (4 atoms, 20,010 k-points, spin-polarised): 2.5 min on 16 vCPUs (Intel Xeon).", "r²SCAN single point with electric field gradients on a coarser k-mesh as a check (4 atoms, 7,744 k-points, spin-polarised): 98 s on 16 vCPUs (Intel Xeon).", "r²SCAN single point (4 atoms, 4,212 k-points, spin-polarised): 45 s on 16 vCPUs (Intel Xeon).", "Together these used 79 vCPU-minutes."]}}